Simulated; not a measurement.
{"formula": "ZnFe2O4", "space_group": "Fd-3m", "property": "the elastic constants, and the bulk, shear and Young's moduli", "method": {"name": "small strains, starting from the crystal as relaxed in rVV10", "program": "VASP 6.6.1", "run_in": "rVV10", "as_run": ["VASP strained the relaxed crystal, in rVV10."], "in_general": "The cell is strained slightly along each independent direction, its atoms are relaxed, and the elastic constants are read from the stresses, in the ground state's own method and magnetic order. The moduli are Hill's means for a dense polycrystal at 0 K. They say how a perfect crystal gives at first, and nothing of when it yields or breaks. Our DFT code, VASP or ABINIT gives the forces and stresses, and our own scripts fit the constants to them. Outside our DFT code they also relax the atoms, and they correct VASP's stress for its cutoff.", "caveats": ["The ground state's runs didn't search the filling of the open d or f shell, so a state of lower energy, perhaps with a gap, may have been missed."]}, "notes": ["VASP strained the relaxed crystal, in rVV10."], "structure": {"origin_choice": 2, "cell": {"a": 8.233}, "sites": [["Zn", "8a", 0.125, 0.125, 0.125], ["Fe", "16d", 0.5, 0.5, 0.5], ["O", "32e", 0.2632, 0.2632, 0.2632]], "relaxed_in": "rVV10", "starting_structure": "a measured one from the Crystallography Open Database"}, "values": {"bulk_modulus_in_GPa": null, "shear_modulus_in_GPa": null, "Young's_modulus_in_GPa": null}, "notes_on_the_results": {"notes": ["Stiffness: no result. A strained cell's calculation didn't finish."]}, "run_times": {"this_calculation": ["The learned potential PET-OMat, finite-difference Hessian to precondition DFT's relaxation, 4 runs (14 atoms): 11 s each on 4 vCPUs (AMD EPYC), summing to 44 s.", "VASP, rVV10 relaxation in a fixed cell for the elastic constants, 3 runs (14 atoms, 10×10×10 k-mesh, spin-polarised): from 1.8 h (4 steps) to 3.7 h (6 steps) on 16 vCPUs (AMD EPYC), summing to 7.6 h.", "VASP, rVV10 relaxation in a fixed cell for the elastic constants, unfinished (14 atoms, 10×10×10 k-mesh, spin-polarised): 6.0 h on 16 vCPUs (AMD EPYC).", "Together these used 217 vCPU-hours."]}}